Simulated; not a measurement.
{"formula": "LaNi4Cu8", "space_group": "I4/mmm", "property": "relaxed structure and formation energy", "method": {"name": "r²SCAN", "program": "dft", "known_error": "On alloys and other crystals with few anions or none in our tests, it missed measured formation enthalpies by 0.05 eV per atom and volumes by 1.5% on average. Its competing phases and elements may have used any of our builds. Put on one zero, their energies agreed within 0.13 meV per atom in nine of ten, but about one magnetic run in fifty ended in another state."}, "notes": ["A learned potential took the relaxation's first steps, and DFT finished it. No distortion of lower symmetry was looked for, except any that an order of spins or orbitals brings, so the crystal may be unstable against one.", "The hull is built from a list of measured and predicted phases of these elements, in the same method. Most of those were relaxed by a learned potential and then loosely by DFT, which in a few left the potential's cell as it was.", "In our tests the cohesive energies of 22 transition metals missed by 0.4 eV per atom on average, and a compound carries its elements' errors in proportion.", "The states at the Fermi level are averaged over about 0.1 eV.", "A label such as Cu1 counts that element's sites, in the structure's order.", "The formation energy is relative to double hcp La, ferromagnetic fcc Ni and fcc Cu.", "Our list of phases has no other structure of this formula, so none was compared."], "structure": {"cell": {"a": 8.362, "c": 4.784}, "sites": [["La", "2a", 0, 0, 0], ["Ni", "8f", 0.25, 0.25, 0.25], ["Cu", "8i", 0.3542, 0, 0], ["Cu", "8j", 0.2669, 0.5, 0]], "relaxed_in": "r²SCAN", "before_relaxation": {"source": "a calculated one from the Alexandria database", "space_group": "I4/mmm", "cell": {"a": 8.426, "c": 4.87}, "sites": [["La", "2a", 0, 0, 0], ["Ni", "8f", 0.25, 0.25, 0.25], ["Cu", "8i", 0.353, 0, 0], ["Cu", "8j", 0.2703, 0.5, 0]]}}, "values": {"formation_energy_eV_per_atom": -0.067, "energy_above_hull_meV_per_atom": 40, "cohesive_energy_eV_per_atom": 4.2, "band_gap_eV": 0.0, "states_at_fermi_level_per_eV_per_atom": 0.5, "unenhanced_sommerfeld_coefficient_mJ_per_K2_per_mol_of_atoms": 1.17, "density_g_per_cm3": 8.76, "volume_Å3_per_atom": 12.87, "magnetic_order": "none", "dimensions_of_bonding": 3, "is_polar": false, "nearest_neighbours_Å": {"Ni–Ni": 2.39, "Ni–Cu": 2.41, "Cu–Cu": 2.44, "La–Cu": 2.96}, "neighbours": {"La": "12 Cu (4 at 2.96 and 8 at 3.09 Å) and 8 Ni at 3.19 Å", "Ni": "2 Ni at 2.39 Å, 8 Cu (4 at 2.41 and 4 at 2.56 Å) and 2 La at 3.19 Å [icosahedron]", "Cu1": "9 Cu (5 at 2.44 to 2.60 and 4 at 2.95 Å), 4 Ni at 2.56 Å and 1 La at 2.96 Å", "Cu2": "4 Ni at 2.41 Å, 6 Cu (2 at 2.54, 2 at 2.60 and 2 at 2.76 Å) and 2 La at 3.09 Å [distorted icosahedron]"}, "lowest_mixture_of_other_formulas": [{"formula": "Cu", "share_of_atoms": 0.385}, {"formula": "LaNi5", "space_group": "P6/mmm", "share_of_atoms": 0.346, "formation_energy_eV_per_atom": -0.235, "structure_is_from": "the Materials Project"}, {"formula": "LaNiCu12", "space_group": "Fm-3c", "share_of_atoms": 0.269, "formation_energy_eV_per_atom": -0.094, "structure_is_by_analogy": true}], "energy_above_that_mixture_meV_per_atom": 40}, "notes_on_the_results": {"notes": ["The relaxed crystal is itself among the listed phases, one from Alexandria.", "No lower state came from starting with parallel or opposed spins."]}, "run_times": {"relaxation_and_ground_state": ["The learned potential PET-OMat, first guess at the structure, which DFT may not use (13 atoms): 7 s on 4 vCPUs (Intel Xeon).", "r²SCAN single point, 11 runs: from 7 s (13 atoms, 256 k-points, light settings) to 57 s (13 atoms, 648 k-points) on 4 vCPUs, summing to 5.7 min.", "r²SCAN single point (26 atoms, 128 k-points, spin-polarised, light settings): 65 s on 16 vCPUs (AMD EPYC).", "r²SCAN relaxation, 2 runs (13 atoms): 56 s (256 k-points, 7 steps) and 67 s (648 k-points, 4 steps) on 4 vCPUs (Intel Xeon).", "r²SCAN single point with band energies (13 atoms, 256 k-points, bands at 140 k-points): 52 s on 4 vCPUs (Intel Xeon).", "Together these used 52 vCPU-minutes."]}}